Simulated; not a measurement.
{"formula": "YbCdP2O7", "space_group": "P-1", "property": "electric field gradients and quadrupole couplings", "method": {"name": "r²SCAN", "program": "dft", "known_error": "In our tests on 74 crystals, none a known magnet or with a U, 83 quadrupole couplings lay typically 10% from the measured ones, but small ones can be far off, and in four salts with nearly degenerate d orbitals Fe's Mössbauer splittings were mostly 1.6 to 3 times too large."}, "notes": ["The gradients are for atoms at rest. Vzz is the tensor's principal value of largest size. A coupling is the size of eQVzz/h, for the isotope's tabulated quadrupole moment Q (Stone, IAEA, INDC(NDS)-0833, 2021). A site's number counts its element's sites in the structure's order.", "Spin–orbit coupling is left out, which can move the gradients at and beside Yb. In our tests it moved some heavy elements' by next to nothing, and Bi's in Bi₂Se₃ by over half.", "The gradients are those of the magnetic state, whose order, uneven filling of the orbitals or slight distortion can give a site a gradient or an asymmetry that the structure's symmetry forbids. Where it makes a site's atoms differ, the largest is given. An NQR line leaves out the hyperfine field of that order, which would split it.", "The remaining notes are on the crystal's structure and ground state.", "r²SCAN binds trivalent Yb too weakly, by about 0.6 eV for each Yb atom beyond its usual error, and divalent YbCl₂ by 0.4, in our tests against measurement.", "r²SCAN can give a metal moments that are too large, or that the real one lacks, and can choose the wrong order."], "caution": "Some of these results are doubtful; see the notes after them.", "values": {"sites": {"Yb": {"Vzz_1e21_V_per_m2": null}, "Cd": {"Vzz_1e21_V_per_m2": -4.69, "asymmetry": 0.85}, "P1": {"Vzz_1e21_V_per_m2": 4.79, "asymmetry": 0.44}, "P2": {"Vzz_1e21_V_per_m2": 6.72, "asymmetry": 0.2}, "O1": {"Vzz_1e21_V_per_m2": 8.02, "asymmetry": 0.24, "Vzz_axis": "towards a neighbouring P", "isotope": "17O", "quadrupole_coupling_size_MHz": 4.96, "highest_NQR_line_MHz": 1.47}, "O2": {"Vzz_1e21_V_per_m2": 8.81, "asymmetry": 0.46, "Vzz_axis": "towards a neighbouring P", "isotope": "17O", "quadrupole_coupling_size_MHz": 5.45, "highest_NQR_line_MHz": 1.57}, "O3": {"Vzz_1e21_V_per_m2": 8.62, "asymmetry": 0.44, "Vzz_axis": "towards a neighbouring P", "isotope": "17O", "quadrupole_coupling_size_MHz": 5.34, "highest_NQR_line_MHz": 1.55}, "O4": {"Vzz_1e21_V_per_m2": 13.0, "asymmetry": 0.39, "Vzz_axis": "at 23° to its shortest bond (to P)", "isotope": "17O", "quadrupole_coupling_size_MHz": 8.06, "highest_NQR_line_MHz": 2.35}, "O5": {"Vzz_1e21_V_per_m2": 7.77, "asymmetry": 0.41, "Vzz_axis": "towards a neighbouring P", "isotope": "17O", "quadrupole_coupling_size_MHz": 4.81, "highest_NQR_line_MHz": 1.4}, "O6": {"Vzz_1e21_V_per_m2": 8.54, "asymmetry": 0.59, "Vzz_axis": "towards a neighbouring P", "isotope": "17O", "quadrupole_coupling_size_MHz": 5.29, "highest_NQR_line_MHz": 1.5}, "O7": {"Vzz_1e21_V_per_m2": 8.8, "asymmetry": 0.61, "Vzz_axis": "towards a neighbouring P", "isotope": "17O", "quadrupole_coupling_size_MHz": 5.45, "highest_NQR_line_MHz": 1.54}}}, "structure": {"cell": {"a": 6.691, "b": 6.689, "c": 6.578, "alpha": 66.19, "beta": 88.37, "gamma": 84.83}, "sites": [["Yb", "2i", 0.1177, 0.2466, 0.3013], ["Cd", "2i", 0.3558, 0.3876, 0.7383], ["P", "2i", 0.1426, 0.7427, 0.2201], ["P", "2i", 0.3681, 0.8683, 0.8028], ["O", "2i", 0.0192, 0.356, 0.8623], ["O", "2i", 0.0639, 0.8826, 0.3411], ["O", "2i", 0.2446, 0.7149, 0.752], ["O", "2i", 0.2586, 0.904, 0.0117], ["O", "2i", 0.298, 0.5515, 0.3528], ["O", "2i", 0.3619, 0.1004, 0.6247], ["O", "2i", 0.4214, 0.2355, 0.1133]], "relaxed_in": "r²SCAN", "starting_structure": "a guess, made by putting other elements into another crystal's structure, and relaxing or resizing it with learned potentials"}, "ground_state": {"method": "r²SCAN", "program": "dft", "energy_above_hull_meV_per_atom": 56, "magnetic_order": "ferromagnetic", "kind_of_order_is_decided_in_this_method": false}, "notes_on_the_results": {"notes": ["In 10²¹ V/m², Vzz comes out as −10.9 (asymmetry 0.44) at Yb. That isn't given as a value, since the f shell may be partly filled, and this calculation can't be relied on for which of its orbitals are filled.", "By Löwdin's projections, O2's p orbital along the axis of Vzz holds 1.54 electrons, and the two across it 1.76 each on average; O4's p orbital along the axis of Vzz holds 1.48 electrons, and the two across it 1.81 each on average; O7's p orbital along the axis of Vzz holds 1.56 electrons, and the two across it 1.78 each on average. These counts move charge from anions to cations, so they compare only between sites with like neighbours, and to about 0.03 electron. In our tests such counts followed large changes of a gradient, but not always those of about 10%.", "At Cd, P1 and P2, a coarser mesh of k-points may change the gradient by up to a quarter, or by 0.04 × 10²¹ V/m² where it is small.", "Where the asymmetry is near 1, Vzz's sign and axis say little.", "The remaining notes are on the crystal's structure and ground state.", "The magnetic order is undecided, since no order with opposed spins was tried.", "r²SCAN puts ytterbium's filled 4f states too high, which often closes a gap, and then makes its magnetic order unreliable. In that functional the crystal's electrons nearly fill whole bands, so the real one may well be a semiconductor.", "Spin–orbit coupling takes the ground state's density of states at the Fermi level from 0.32 to 0.86 per eV per atom. So large a change may come from a sharp peak, and is then unreliable.", "Its moment on Yb probably comes from its 4f states lying too high, since divalent Yb has none."]}, "run_times": {"this_property": ["r²SCAN single point with electric field gradients, 2 runs (22 atoms, spin-polarised): 12 min (384 k-points) and 38 min (720 k-points) on 32 vCPUs.", "r²SCAN single point (22 atoms, 384 k-points, spin-polarised): 19 min on 32 vCPUs (Intel Xeon).", "Together these used 37 vCPU-hours."]}}